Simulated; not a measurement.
{"formula": "K3Pb2PaS6", "space_group": "C2/m", "property": "phonon spectrum", "method": {"name": "harmonic phonons by finite displacements in r²SCAN+rVV10", "program": "The DFT code for the forces and phonopy 4.13 for the interpolation, with our own scripts for the force constants and sums", "known_error": "In our tests of r²SCAN on insulators without moments, the highest optical frequency at Γ, without any longitudinal shift, was typically 1.3% from the measured one (91 crystals) and the entropy at 298 K 1.2% (62), with nine in ten within about 6 and 4%, but one soft polar mode was 30% too low."}, "notes": ["The force constants are from frozen waves at 6 distinct wavevectors, on a superlattice that is at least 14 Å across.", "The LO–TO splitting is from Born charges and ε∞ found by perturbation theory with r²SCAN.", "The sums over the modes are given whether or not the crystal survives to each temperature, and leave out anharmonicity and thermal expansion.", "An instability between the calculated wavevectors could be missed, as could a weak one to a uniform strain.", "The Debye temperature is that of a Debye spectrum with the same mean frequency, and can lie far from the usual one, which rests on the sound waves.", "The dispersion's lines are in the reciprocal axes of the conventional cell, and run from Γ up to the wave that doubles the primitive cell. A point with * is interpolated, which is least sure for the lowest branches, and can make a real mode imaginary. At ζ = 0 the longitudinal modes have their shift for that direction.", "Wavevectors q are in the reciprocal axes of the conventional cell. After ≡ comes the shortest equivalent one.", "The vibrations are calculated without spin–orbit coupling, which can shift them with such heavy atoms.", "The remaining notes are on the crystal's structure and ground state.", "Few compounds of Pa have been made, so a missing competing phase is likelier than usual.", "Without spin–orbit coupling, the gap in r²SCAN+rVV10 of a compound of Pb, Bi or Po can be far wider than the real one, as it is in PbTe and Bi₂Te₃.", "With spin–orbit coupling a gap in r²SCAN+rVV10 is usually too narrow, so it needn't be nearer the real one than the gap without."], "values": {"has_imaginary_modes": false, "highest_frequency_cm-1": 324, "optical_frequencies_at_gamma_cm-1": [56, 65, 65, 67, 68, 69, 88, 97, 103, 107, 116, 118, 124, 132, 144, 154, 170, 172, 175, 179, 184, 192, 193, 193, 201, 208, 221, 231, 233, 245, 248, 250, 319], "frequencies_at_zone_boundary_cm-1": {"q = (0, 0, 1/2)": [33, 33, 53, 56, 64, 66, 72, 78, 82, 84, 90, 97, 106, 111, 118, 127, 133, 142, 143, 167, 167, 174, 180, 181, 191, 193, 195, 203, 209, 231, 234, 241, 248, 249, 279, 322], "q = (1, 0, 0) ≡ (0, 1, 0)": [40, 41, 48, 49, 52, 60, 74, 76, 81, 82, 87, 94, 117, 117, 120, 124, 132, 140, 142, 165, 171, 172, 173, 186, 192, 198, 202, 209, 216, 219, 232, 245, 247, 250, 290, 322], "q = (1/2, 1/2, 0)": [41, 46, 47, 49, 54, 62, 72, 76, 84, 90, 94, 106, 110, 111, 123, 131, 135, 140, 146, 152, 161, 168, 173, 182, 197, 201, 205, 206, 216, 223, 234, 245, 248, 253, 286, 321], "q = (1/2, 1/2, 1/2)": [43, 46, 48, 49, 52, 61, 70, 72, 77, 90, 92, 94, 107, 110, 122, 126, 132, 143, 145, 166, 168, 176, 178, 180, 192, 196, 203, 208, 212, 220, 240, 246, 249, 254, 276, 322], "q = (1, 0, 1/2) ≡ (0, 1, 1/2)": [44, 45, 48, 49, 53, 66, 66, 79, 80, 94, 98, 98, 103, 118, 120, 130, 135, 139, 146, 152, 162, 173, 174, 175, 194, 202, 206, 207, 212, 221, 245, 246, 250, 258, 268, 321]}, "dispersion_cm-1": {"(ζ, 0, 0)": {"ζ = 0": [0, 0, 0, 56, 65, 66, 67, 68, 75, 97, 103, 104, 107, 116, 117, 124, 132, 144, 156, 170, 175, 179, 179, 191, 193, 193, 196, 208, 213, 221, 231, 233, 245, 250, 303, 319], "ζ = 1/2*": [39, 48, 50, 54, 54, 62, 74, 78, 79, 92, 94, 105, 106, 114, 120, 131, 132, 137, 149, 154, 161, 170, 176, 188, 191, 194, 204, 211, 219, 219, 233, 236, 249, 260, 286, 322], "ζ = 1": [40, 41, 48, 49, 52, 60, 74, 76, 81, 82, 87, 94, 117, 117, 120, 124, 132, 140, 142, 165, 171, 172, 173, 186, 192, 198, 202, 209, 216, 219, 232, 245, 247, 250, 290, 322]}, "(0, ζ, 0)": {"ζ = 0": [0, 0, 0, 56, 65, 65, 67, 69, 84, 88, 97, 103, 108, 116, 117, 132, 132, 144, 154, 170, 172, 179, 184, 191, 193, 193, 201, 204, 212, 221, 231, 233, 245, 248, 305, 319], "ζ = 1/2*": [22, 33, 50, 53, 56, 59, 63, 73, 82, 88, 88, 104, 108, 109, 122, 128, 132, 147, 151, 160, 170, 178, 181, 184, 193, 196, 207, 207, 213, 220, 234, 240, 244, 247, 298, 321], "ζ = 1": [40, 41, 48, 49, 52, 60, 74, 76, 81, 82, 87, 94, 117, 117, 120, 124, 132, 140, 142, 165, 171, 172, 173, 186, 192, 198, 202, 209, 216, 219, 232, 245, 247, 250, 290, 322]}, "(0, 0, ζ)": {"ζ = 0": [0, 0, 0, 56, 65, 66, 67, 68, 69, 88, 97, 105, 107, 116, 117, 124, 134, 144, 159, 170, 174, 175, 179, 191, 191, 193, 193, 203, 208, 221, 231, 233, 248, 250, 288, 319], "ζ = 1/4*": [23, 24, 37, 56, 65, 66, 69, 71, 72, 87, 92, 104, 105, 116, 117, 126, 131, 144, 152, 170, 171, 171, 179, 185, 191, 192, 197, 201, 208, 231, 233, 234, 248, 249, 284, 321], "ζ = 1/2": [33, 33, 53, 56, 64, 66, 72, 78, 82, 84, 90, 97, 106, 111, 118, 127, 133, 142, 143, 167, 167, 174, 180, 181, 191, 193, 195, 203, 209, 231, 234, 241, 248, 249, 279, 322]}}, "density_of_states": {"bin_width_cm-1": 20, "percent_of_modes": [0, 3, 11, 9, 9, 8, 8, 7, 9, 9, 9, 6, 7, 2, 1, 0, 3]}, "mean_frequency_cm-1": 149, "mean_frequency_by_element_cm-1": {"K": 122, "Pb": 62, "Pa": 113, "S": 198}, "debye_temperature_of_the_mean_frequency_K": 286, "widest_gap_cm-1": 14, "branch_groups": [{"branches": 35, "range_cm-1": [0, 305], "kinetic_energy_percent": {"S": 49, "K": 26, "Pb": 17}}, {"branches": 1, "range_cm-1": [319, 324], "kinetic_energy_percent": {"S": 99}}], "zero_point_energy_meV_per_atom": 27.7, "vibrational_free_energy_meV_per_atom": {"50 K": 27, "100 K": 22, "200 K": -1, "298 K": -35, "600 K": -182, "1000 K": -437}, "vibrational_entropy_J_per_K_mol_atoms": {"50 K": 5.5, "100 K": 14.5, "200 K": 28.4, "298 K": 37.6, "600 K": 54.6, "1000 K": 67.2}, "isochoric_heat_capacity_J_per_K_mol_atoms": {"50 K": 9.1, "100 K": 17.0, "200 K": 22.3, "298 K": 23.7, "600 K": 24.6, "1000 K": 24.8}, "isochoric_specific_heat_at_298_K_J_per_g_K": 0.297, "mean_on_site_force_constant_N_per_m": {"K": 38, "Pb": 60, "Pa": 250, "S": 81}, "rms_displacement_along_one_axis_at_298_K_Å": {"K": 0.136, "Pb": 0.119, "Pa": 0.086, "S": 0.11}, "rms_displacement_along_one_axis_at_0_K_Å": {"K": 0.063, "Pb": 0.039, "Pa": 0.031, "S": 0.056}, "rms_displacement_by_axis_at_298_K_Å": {"K": {"a": 0.145, "b": 0.136, "c": 0.133}, "Pb": {"a": 0.118, "b": 0.117, "c": 0.119}, "Pa": {"a": 0.083, "b": 0.082, "c": 0.092}, "S": {"a": 0.11, "b": 0.11, "c": 0.108}}}, "structure": {"cell": {"a": 7.301, "b": 12.615, "c": 7.555, "beta": 108.76}, "sites": [["K", "2a", 0, 0, 0], ["K", "4g", 0, 0.3242, 0], ["Pb", "4h", 0, 0.1653, 0.5], ["Pa", "2d", 0, 0.5, 0.5], ["S", "4i", 0.2698, 0, 0.712], ["S", "8j", 0.2214, 0.3485, 0.7102]], "relaxed_in": "r²SCAN+rVV10", "starting_structure": "a calculated one from the Alexandria database"}, "ground_state": {"method": "r²SCAN+rVV10", "program": "dft", "energy_above_hull_meV_per_atom": 0, "magnetic_order": "none"}, "notes_on_the_results": {"notes": ["The optical frequencies at Γ are without the shift of the longitudinal modes, which takes none above the highest.", "The zone's boundary is listed only where a wave doubles the cell. The softest mode there has 70% of its kinetic energy on Pb, 20% on Pa and 10% on S, and moves the atoms mostly along b. Pb moves furthest."]}, "run_times": {"this_property": ["r²SCAN+rVV10 single point, 99 runs: from 11 s (12 atoms, 96 k-points) to 81 s (24 atoms, 48 k-points) on 16 vCPUs (Intel Xeon), summing to 52 min.", "r²SCAN DFPT permittivity and Born charges with their ground state (12 atoms, 60 k-points, 96-point k-mesh for the field's response in a reduced basis, 384-point k-mesh for the sum of the electric susceptibility): 4.5 min on 16 vCPUs (Intel Xeon).", "phonopy, phonon spectrum and thermal properties from given force constants (12 atoms): 9 s on 4 vCPUs (Intel Xeon).", "phonopy, phonon density of states from given force constants (12 atoms): 3 s on 4 vCPUs (Intel Xeon).", "phonopy, phonon dispersion from given force constants (12 atoms): 2 s on 4 vCPUs (Intel Xeon).", "Together these used 15 vCPU-hours."]}}